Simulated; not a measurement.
{"series": "Ions by the loss of NCO from Sn(NCO)X3, in the gas", "what_changes": "the ligand X", "about": "These values are gathered from the members' own records, and the series may have further members that aren't given here. A pair of members is compared in the methods that have both. The methods disagree on it if two put it in opposite orders, each by more than any stated margin, and it's otherwise too close to tell if one is within that margin. Signs are counted likewise. A percentage is null where the mean size is within the margin. Agreement between methods doesn't show that they're right.", "quantities": [{"quantity": "the threshold at 0 K of dissociative attachment, with the electron on what is lost, in eV", "methods_and_checks": ["A threshold is the least energy that an electron has to bring for the parts at rest, with no barrier or resonance calculated, and a negative one means that the step gives out energy. Single points in PySCF, in a triple-zeta basis with diffuse functions (quadruple zeta for CCSD(T)), on ωB97X-D3(BJ) structures, with a shared spin–orbit shift and, unless the value is vertical, zero-point energy. A member may never have been made. Each ion has the lowest form that any start reached. Other isomers weren't searched for, and may lie lower. Thresholds of attachment aren't checked against measurements."], "members": [{"member": "e⁻ + SnH3(NCO) → SnH3 + NCO⁻ (X = H)", "ωB97M-V": 0.38, "PBE0-D3(BJ)": 0.42, "r²SCAN-D4": 0.37, "B2GP-PLYP-D3(BJ)": 0.43, "CCSD(T)": 0.36}, {"member": "e⁻ + SnMe3(NCO) → SnMe3 + NCO⁻ (X = Me)", "ωB97M-V": 0.7, "PBE0-D3(BJ)": 0.72, "r²SCAN-D4": 0.67, "B2GP-PLYP-D3(BJ)": 0.73, "CCSD(T)": 0.7}, {"member": "e⁻ + SnCl3(NCO) → SnCl3 + NCO⁻ (X = Cl)", "ωB97M-V": -0.01, "PBE0-D3(BJ)": -0.01, "r²SCAN-D4": -0.06, "B2GP-PLYP-D3(BJ)": 0.0, "CCSD(T)": 0.02}], "agreement": {"margin": 0.05, "all methods": {"on_each_member's_sign": {"agree": 2, "disagree": 0, "too_close_to_tell": 1}, "on_each_pair's_order": {"agree": 3, "disagree": 0}}, "PBE0-D3(BJ) against ωB97M-V": {"on_each_member's_sign": {"agree": 2, "disagree": 0, "too_close_to_tell": 1}, "on_each_pair's_order": {"agree": 3, "disagree": 0}, "mean_difference": 0.02, "mean_absolute_difference_as_percent_of_the_mean_size": 5.5, "mean_absolute_difference_in_changes_between_members_as_percent_of_their_mean_size": 5.6}, "r²SCAN-D4 against ωB97M-V": {"on_each_member's_sign": {"agree": 2, "disagree": 0, "too_close_to_tell": 1}, "on_each_pair's_order": {"agree": 3, "disagree": 0}, "mean_difference": -0.03, "mean_absolute_difference_as_percent_of_the_mean_size": 8.3, "mean_absolute_difference_in_changes_between_members_as_percent_of_their_mean_size": 5.6}, "B2GP-PLYP-D3(BJ) against ωB97M-V": {"on_each_member's_sign": {"agree": 2, "disagree": 0, "too_close_to_tell": 1}, "on_each_pair's_order": {"agree": 3, "disagree": 0}, "mean_difference": 0.03, "mean_absolute_difference_as_percent_of_the_mean_size": 8.3, "mean_absolute_difference_in_changes_between_members_as_percent_of_their_mean_size": 5.6}, "CCSD(T) against ωB97M-V": {"on_each_member's_sign": {"agree": 2, "disagree": 0, "too_close_to_tell": 1}, "on_each_pair's_order": {"agree": 3, "disagree": 0}, "mean_difference": 0.00333, "mean_absolute_difference_as_percent_of_the_mean_size": 4.6, "mean_absolute_difference_in_changes_between_members_as_percent_of_their_mean_size": 7.0}}}, {"quantity": "the threshold at 0 K of dissociative ionisation, in eV", "methods_and_checks": ["A threshold is the least energy that an electron has to bring for the parts at rest, with no barrier or resonance calculated, and a negative one means that the step gives out energy. Single points in PySCF, in a triple-zeta basis with diffuse functions (quadruple zeta for CCSD(T)), on ωB97X-D3(BJ) structures, with a shared spin–orbit shift and, unless the value is vertical, zero-point energy. A member may never have been made. Each ion has the lowest form that any start reached. Other isomers weren't searched for, and may lie lower. The check that follows covers only the members that are marked as within it. On 16 measured thresholds of dissociative ionisation (of halomethanes, three hydrides and three carbonyls), ωB97M-V is off by a mean of 0.25 eV (2.1%), which passes the limit of 3% that was set beforehand, as do its trends."], "members": [{"member": "e⁻ + SnH3(NCO) → SnH3⁺ + NCO + 2 e⁻ (X = H)", "ωB97M-V": 11.43, "PBE0-D3(BJ)": 11.46, "r²SCAN-D4": 11.47, "B2GP-PLYP-D3(BJ)": 11.58, "CCSD(T)": 11.56}, {"member": "e⁻ + SnMe3(NCO) → SnMe3⁺ + NCO + 2 e⁻ (X = Me)", "ωB97M-V": 10.49, "PBE0-D3(BJ)": 10.43, "r²SCAN-D4": 10.42, "B2GP-PLYP-D3(BJ)": 10.62, "CCSD(T)": 10.64}, {"member": "e⁻ + SnCl3(NCO) → SnCl3⁺ + NCO + 2 e⁻ (X = Cl)", "ωB97M-V": 12.14, "PBE0-D3(BJ)": 12.1, "r²SCAN-D4": 12.07, "B2GP-PLYP-D3(BJ)": 12.27, "CCSD(T)": 12.25}], "agreement": {"margin": 0.05, "all methods": {"on_each_member's_sign": {"agree": 3, "disagree": 0}, "on_each_pair's_order": {"agree": 3, "disagree": 0}}, "PBE0-D3(BJ) against ωB97M-V": {"on_each_member's_sign": {"agree": 3, "disagree": 0}, "on_each_pair's_order": {"agree": 3, "disagree": 0}, "mean_difference": -0.0233, "mean_absolute_difference_as_percent_of_the_mean_size": 0.4, "mean_absolute_difference_in_changes_between_members_as_percent_of_their_mean_size": 5.5}, "r²SCAN-D4 against ωB97M-V": {"on_each_member's_sign": {"agree": 3, "disagree": 0}, "on_each_pair's_order": {"agree": 3, "disagree": 0}, "mean_difference": -0.0333, "mean_absolute_difference_as_percent_of_the_mean_size": 0.5, "mean_absolute_difference_in_changes_between_members_as_percent_of_their_mean_size": 6.7}, "B2GP-PLYP-D3(BJ) against ωB97M-V": {"on_each_member's_sign": {"agree": 3, "disagree": 0}, "on_each_pair's_order": {"agree": 3, "disagree": 0}, "mean_difference": 0.137, "mean_absolute_difference_as_percent_of_the_mean_size": 1.2, "mean_absolute_difference_in_changes_between_members_as_percent_of_their_mean_size": 1.2}, "CCSD(T) against ωB97M-V": {"on_each_member's_sign": {"agree": 3, "disagree": 0}, "on_each_pair's_order": {"agree": 3, "disagree": 0}, "mean_difference": 0.13, "mean_absolute_difference_as_percent_of_the_mean_size": 1.1, "mean_absolute_difference_in_changes_between_members_as_percent_of_their_mean_size": 2.4}}}, {"quantity": "the threshold at 0 K of dissociative attachment, with the electron on what remains, in eV", "methods_and_checks": ["A threshold is the least energy that an electron has to bring for the parts at rest, with no barrier or resonance calculated, and a negative one means that the step gives out energy. Single points in PySCF, in a triple-zeta basis with diffuse functions (quadruple zeta for CCSD(T)), on ωB97X-D3(BJ) structures, with a shared spin–orbit shift and, unless the value is vertical, zero-point energy. A member may never have been made. Each ion has the lowest form that any start reached. Other isomers weren't searched for, and may lie lower. Thresholds of attachment aren't checked against measurements."], "members": [{"member": "e⁻ + SnH3(NCO) → SnH3⁻ + NCO (X = H)", "ωB97M-V": 2.01, "PBE0-D3(BJ)": 2.0, "r²SCAN-D4": 1.88, "B2GP-PLYP-D3(BJ)": 2.2, "CCSD(T)": 2.05}, {"member": "e⁻ + SnMe3(NCO) → SnMe3⁻ + NCO (X = Me)", "ωB97M-V": 2.62, "PBE0-D3(BJ)": 2.66, "r²SCAN-D4": 2.51, "B2GP-PLYP-D3(BJ)": 2.76, "CCSD(T)": 2.65}, {"member": "e⁻ + SnCl3(NCO) → SnCl3⁻ + NCO (X = Cl)", "ωB97M-V": -0.62, "PBE0-D3(BJ)": -0.59, "r²SCAN-D4": -0.68, "B2GP-PLYP-D3(BJ)": -0.54, "CCSD(T)": -0.53}], "agreement": {"margin": 0.05, "all methods": {"on_each_member's_sign": {"agree": 3, "disagree": 0}, "on_each_pair's_order": {"agree": 3, "disagree": 0}}, "PBE0-D3(BJ) against ωB97M-V": {"on_each_member's_sign": {"agree": 3, "disagree": 0}, "on_each_pair's_order": {"agree": 3, "disagree": 0}, "mean_difference": 0.02, "mean_absolute_difference_as_percent_of_the_mean_size": 1.5, "mean_absolute_difference_in_changes_between_members_as_percent_of_their_mean_size": 1.5}, "r²SCAN-D4 against ωB97M-V": {"on_each_member's_sign": {"agree": 3, "disagree": 0}, "on_each_pair's_order": {"agree": 3, "disagree": 0}, "mean_difference": -0.1, "mean_absolute_difference_as_percent_of_the_mean_size": 5.7, "mean_absolute_difference_in_changes_between_members_as_percent_of_their_mean_size": 2.2}, "B2GP-PLYP-D3(BJ) against ωB97M-V": {"on_each_member's_sign": {"agree": 3, "disagree": 0}, "on_each_pair's_order": {"agree": 3, "disagree": 0}, "mean_difference": 0.137, "mean_absolute_difference_as_percent_of_the_mean_size": 7.8, "mean_absolute_difference_in_changes_between_members_as_percent_of_their_mean_size": 3.4}, "CCSD(T) against ωB97M-V": {"on_each_member's_sign": {"agree": 3, "disagree": 0}, "on_each_pair's_order": {"agree": 3, "disagree": 0}, "mean_difference": 0.0533, "mean_absolute_difference_as_percent_of_the_mean_size": 3.0, "mean_absolute_difference_in_changes_between_members_as_percent_of_their_mean_size": 1.9}}}]}